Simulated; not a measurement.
{"formula": "Zn2In2O5", "space_group": "P6_3/mmc", "property": "large polarons", "method": {"name": "r²SCAN, by Fröhlich's model and Feynman's solution of it, from the band masses, the Born charges and the vibrations at Γ", "program": "dft", "known_error": "In our tests on six simple semiconductors and halides, the electrons' coupling lay within 20% of the value that follows from measurements in five (listed by Devreese, arXiv:cond-mat/0004497) and was half of it in CuCl (whose measured phonon we took from memory), and holes, edges of d or f bands and compounds of Pb, Bi or Po weren't tested."}, "notes": ["Spin–orbit coupling is left out. Where an edge is made of the levels of In, other than s levels, it can change that carrier's mass severalfold, and the other values change with the mass.", "Masses are in electron masses, at the polar phonons' energy from each band edge, and α is the Fröhlich coupling. The model leaves out short-range forces, which can trap a carrier whatever its α.", "The remaining notes are on the crystal's structure and ground state.", "The gap of an oxide of Zn, Cd, In or tetravalent Sn in r²SCAN is often half the real one."], "caution": "Some of these results are doubtful; see the notes after them.", "values": {"electron_frohlich_coupling": 1.07, "electron_polaron_binding_meV": 59, "electron_polaron_mass_m_e": 0.24, "hole_frohlich_coupling": null, "hole_polaron_binding_meV": null, "hole_polaron_mass_m_e": null, "mean_longitudinal_polar_phonon_meV": 54}, "structure": {"cell": {"a": 3.43, "c": 22.791}, "sites": [["Zn", "4f", "1/3", "2/3", 0.6307], ["In", "2a", 0, 0, 0], ["In", "2c", "1/3", "2/3", 0.25], ["O", "2d", "1/3", "2/3", 0.75], ["O", "4f", "1/3", "2/3", 0.1544], ["O", "4f", "1/3", "2/3", 0.5449]], "relaxed_in": "r²SCAN", "starting_structure": "a calculated one from the Materials Project"}, "ground_state": {"method": "r²SCAN", "program": "dft", "energy_above_hull_meV_per_atom": 97, "magnetic_order": "none"}, "notes_on_the_results": {"notes": ["ε∞ is 4.46 and ε₀ is 13.9, and 1/ε∞ − 1/ε₀, as a mean over directions, is 0.150. The longitudinal polar modes that screen most lie between 29 and 89 meV. One mean stands for them only roughly.", "Electrons, at Γ: the conductivity mass is 0.20, and α uses ⟨√m⟩² = 0.19. Summed over the polar modes, α is 1.07, and with a mean phonon of 54 meV the length √(ħ/2mω) is 19.0 Å. The polaron is bound by 59.2 meV, and its mass is 0.24.", "Holes, at Γ: by our interpolation, one of their bands is flat, or curves the other way, in some direction, so no mass is given, and the model isn't applied.", "Each band within 0.12 eV of an edge is calculated out to 0.4 Å⁻¹ from it, and interpolated smoothly between the calculated directions. The conductivity mass is from the carriers' mean squared speed in those bands, by Boltzmann's weights. Their kT is set to two fifths of the phonons' energy, so that a parabolic band's current would be carried at that energy.", "For the coupling and the range of masses, a band is taken as a parabola in each direction, which understates α and the polaron's mass where it flattens further out. Where it doesn't reach the phonons' energy, the parabola is fitted where it comes nearest to that, and is rough. In the coupling, a split-off band counts by its Boltzmann factor at 300 K, or is left out if it's over 0.04 eV away and flat in some direction. A polaron's mass is the conductivity mass times the factor that Feynman's whole solution gives for the ellipsoid that best fits its band.", "With so narrow a calculated gap, ε∞ and a light band's mass can be far off, and the polarons' values with them.", "The remaining notes are on the crystal's structure and ground state.", "The crystal's relaxation began in space group P6_3mc with 18 atoms in the primitive cell, and ended within 0.03 Å of the higher symmetry of space group P6_3/mmc."]}, "run_times": {"this_property": ["r²SCAN DFPT Γ-point phonons, permittivity and Born charges with their ground state (18 atoms, 162 k-points, further k-points of its own for the field's response): 84 s on 16 vCPUs (AMD EPYC).", "r²SCAN single point with band energies, 2 runs (18 atoms, 49 k-points): 7 s (bands at 6 k-points) and 15 s (bands at 42 k-points) on 4 vCPUs (AMD EPYC).", "r²SCAN single point with band energies (18 atoms, 49 k-points, bands at 169 k-points): 50 s on 4 vCPUs (Intel Xeon).", "Together these used 27 vCPU-minutes."]}}